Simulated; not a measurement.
{"formula": "Zr2TiPd4Sb4", "space_group": "I-42m", "property": "effective masses", "method": {"name": "r²SCAN without spin–orbit coupling or phonons, as the bare bands' conductivity masses, averaged over each edge's carriers at 300 K", "program": "The DFT code and BoltzTraP2 26.3.1", "known_error": "In our tests against HSE06 with spin–orbit coupling, r²SCAN's mean masses were 8% off for the electrons of 12 semiconductors and 13% off for the holes of nine, which were mostly too light."}, "notes": ["A carrier's mass is the harmonic mean over directions.", "The distance to the next band is the least at one k-point, among the states within 0.1 eV of the edge.", "Values are capped at 50 mₑ. A heavier mass is only rough, and the interpolation's noise can make it far too light.", "Coordinates of k are in the reciprocal axes of the conventional cell."], "caution": "The crystal's structure or ground state is in some doubt; see the notes after the results.", "structure": {"cell": {"a": 6.287, "c": 12.426}, "sites": [["Zr", "4d", 0, 0.5, 0.25], ["Ti", "2a", 0, 0, 0], ["Pd", "8i", 0.2336, 0.2336, 0.1255], ["Sb", "4c", 0, 0.5, 0], ["Sb", "4e", 0, 0, 0.2634]], "relaxed_in": "r²SCAN", "starting_structure": "a calculated one from the Open Quantum Materials Database"}, "values": {"electron_mass_mₑ": 0.86, "electron_masses_by_direction_mₑ": {"in the ab plane": 0.9, "along c": 0.79}, "electron_density_of_states_mass_mₑ": 0.91, "effective_density_of_conduction_states_at_300_K_per_cm3": 2.2e+19, "conduction_bottom_at": "zone-boundary point k = (0, 0, 1)", "distance_to_the_next_conduction_band_eV": 0.01, "hole_mass_mₑ": 0.62, "hole_masses_by_direction_mₑ": {"in the ab plane": 0.42, "along c": "over 50"}, "hole_density_of_states_mass_mₑ": 1.9, "effective_density_of_valence_states_at_300_K_per_cm3": 6.5e+19, "valence_top_at": "zone-boundary point k = (0.5, 0.5, 0)", "distance_to_the_next_valence_band_eV": 0.31}, "ground_state": {"method": "r²SCAN", "program": "dft", "energy_above_hull_meV_per_atom": 6, "magnetic_order": "none"}, "notes_on_the_results": {"notes": ["Holes, whose edge lies at the zone-boundary point k = (0.5, 0.5, 0): 0.42 mₑ in the ab plane and over 120 along c, with a harmonic mean of 0.62. Their density-of-states mass, with all bands and valleys, is 1.89 mₑ. At the edge's own wavevector, the next band lies 0.38 eV lower. Among the states within 0.1 eV of the edge, that vertical distance falls to about 0.31 eV.", "The remaining notes are on the crystal's structure and ground state.", "Without spin–orbit coupling, a narrow gap in r²SCAN of a compound of Sb, Te, Hg or Tl can be too wide as well as too narrow."]}, "run_times": {"this_property": ["r²SCAN single point with band energies, 2 runs (11 atoms, 5×5×5 k-mesh): 16 s (bands at 1 k-point) and 20 s (bands at 27 k-points) on 4 vCPUs (AMD EPYC).", "r²SCAN single point with band energies, 5 runs (11 atoms, 5×5×5 k-mesh): from 20 s (bands at 162 k-points) to 74 s (bands at 320 k-points) on 16 vCPUs, summing to 2.9 min.", "BoltzTraP2, band interpolation and Boltzmann transport (11 atoms, 8 bands, 620 irreducible k-points): 15 s on 4 vCPUs (AMD EPYC).", "Together these used 49 vCPU-minutes."]}}